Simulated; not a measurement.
{"formula": "CuAl0.75In0.25Se2", "space_group": "I-42d", "property": "random alloy", "of": {"alloy": "CuAl1-xInxSe2", "x": 0.25}, "method": {"name": "r²SCAN on a special quasirandom cell of 96 atoms, at 0 K and without the entropy of mixing; the gap is HSE06's without spin–orbit coupling, self-consistent on one k-point, plus what a dense mesh adds in the end members, and with degenerate band edges averaged", "program": "The DFT code, and icet 4.0 for the arrangement", "known_error": "In our tests on 14 alloys of tetrahedral semiconductors, the gap (with spin–orbit coupling, where that was calculated) was on average 0.2 eV narrower than the measured one (mostly at low temperature); outside the nitrides the bowing was on average 0.1 eV off, and usually too small; and six alloys' interaction parameters lay on average 0.03 eV from those fitted to phase diagrams, usually above."}, "notes": ["The gap with spin–orbit coupling is HSE06's, less the 0.02 eV that the coupling takes from the end members' gaps in r²SCAN, in proportion.", "The distances are means over each shared site's 4 nearest atoms."], "values": {"band_gap_eV": 1.77, "band_gap_with_spin_orbit_eV": 1.75, "gap_type": "direct", "valence_top_at": "Γ", "conduction_bottom_at": "Γ", "bowing_at_this_x_eV": 0.69, "end_members_gaps_in_this_structure_eV": {"CuAlSe2": 2.28, "CuInSe2": 0.75}, "mixing_energy_meV_per_atom": 5.1, "interaction_parameter_eV_per_shared_site": 0.108, "formation_energy_eV_per_atom": -0.7, "density_g_per_cm3": 5.03, "volume_Å3_per_atom": 22.32, "volume_above_vegards_law_percent": 0.0, "mean_nearest_neighbour_distances_Å": {"Al–Se": 2.41, "In–Se": 2.59}}, "structure": {"cell": {"a": 5.644, "c": 11.209}, "sites": [["Cu", "4a", 0, 0, 0], [{"Al": 0.75, "In": 0.25}, "4b", 0, 0, 0.5], ["Se", "8d", 0.2445, 0.25, 0.125]], "relaxed_in": "r²SCAN", "starting_structure": "one between the relaxed CuAlSe2 and CuInSe2, both begun in the structure of CuAlSe2, which is a measured one from the Crystallography Open Database"}, "ground_state": {"method": "r²SCAN", "program": "dft", "energy_above_hull_meV_per_atom": 5}, "notes_on_the_results": {"notes": ["The structure is the supercell's average, in CuAlSe2's symmetry, and the atoms lie up to 0.21 Å from its sites. A learned potential took the relaxation's first steps, and DFT finished it.", "The formation energy is relative to fcc Cu, fcc Al, tetragonal In and trigonal Se."]}, "run_times": {"this_property": ["r²SCAN single point, 2 runs (8 atoms): 6 s (245 k-points) and 9 s (75 k-points, spin-polarised) on 4 vCPUs.", "r²SCAN relaxation (8 atoms, 75 k-points, 4 steps): 11 s on 4 vCPUs (Intel Xeon Platinum 8488C).", "r²SCAN single point with band energies, 2 runs (8 atoms, 75 k-points): 7 s (bands at 38 k-points) and 8 s (bands at 11 k-points) on 4 vCPUs.", "The learned potential PET-MAD, first guess at the structure, which DFT may not use (8 atoms): 12 s on 4 vCPUs (AMD EPYC).", "r²SCAN single point, 8 runs (8 atoms): from 12 s (75 k-points, spin-polarised) to 36 s (200 k-points, spin-polarised, light settings) on 4 vCPUs, summing to 3.1 min.", "r²SCAN relaxation, 3 runs (8 atoms): from 12 s (75 k-points, 5 steps) to 46 s (200 k-points, 4 steps) on 4 vCPUs (Intel Xeon), summing to 77 s.", "r²SCAN relaxation (96 atoms, 2×2×2 k-mesh, 4 steps): 3.0 min on 16 vCPUs (Intel Xeon).", "r²SCAN single point with band energies, 4 runs (8 atoms): from 9 s (12 k-points, bands at 2 k-points) to 33 s (245 k-points, bands at 105 k-points) on 4 vCPUs, summing to 78 s.", "r²SCAN single point with band energies, 2 runs: 34 s (8 atoms, 245 k-points, bands at 336 k-points) and 64 s (96 atoms, 1 k-point, bands at 1 k-point) on 16 vCPUs (Intel Xeon).", "The learned potential PET-MAD, relaxations of the shaken end members, with the choice of their supercell (96 atoms): 60 s on 4 vCPUs (AMD EPYC).", "HSE06 single point with band energies, 4 runs (8 atoms, bands at 2 k-points): from 17 s to 33 s (both of those: 12 k-points) on 16 vCPUs, summing to 98 s.", "icet and the learned potential PET-MAD, search for a special quasirandom structure, and its relaxation to start DFT from (96 atoms): 55 s on 4 vCPUs (AMD EPYC).", "r²SCAN+SOC single point with band energies, 2 runs (8 atoms, 12 k-points, bands at 2 k-points): 22 to 45 s each on 4 vCPUs.", "HSE06 single point with unfolded bands (96 atoms, 1 k-point, bands at 1 k-point): 25 min on 32 vCPUs (Intel Xeon).", "Together these used 16 vCPU-hours.", "Its runs, timed or not, include those on its pure end members."]}}